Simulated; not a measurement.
{"series": "Exchange of MeCp in Ni(MeCp)2 with a co-reactant, in the gas", "what_changes": "the co-reactant", "about": "These values are gathered from the members' own records, and the series may have further members that aren't given here. A pair of members is compared in the methods that have both. The methods disagree on it if two put it in opposite orders, each by more than any stated margin, and it's otherwise too close to tell if one is within that margin. Signs are counted likewise. A percentage is null where the mean size is within the margin. Agreement between methods doesn't show that they're right.", "quantities": [{"quantity": "the reaction's enthalpy at 298 K, in kJ/mol", "methods_and_checks": ["Single points, in Gaussian bases, on PBE0-D3(BJ) structures, with shared vibrational and spin–orbit terms. CCSD(T) is in a triple-zeta basis, with MP2's correction to quadruple zeta. A member may never have been made. The check that follows covers only the members that are marked as within it. On 30 measured exchange enthalpies (nearly all the mean, per ligand, of replacing all of a centre's halides, methyls or hydrides with HF or water), ωB97M-V is off by a mean of 5 kJ/mol (11%), and passes the marks that were set beforehand."], "members": [{"member": "H2, which leaves H on the centre and gives H–MeCp", "note": "ωB97M-V's reaction energy is 29 kJ/mol below CCSD(T)'s 171 (both electronic), so the main value is unsure. CCSD(T) is unsure for Ni(MeCp)H, whose T1 diagnostic is 0.044. The DFT code warned of Ni(MeCp)H in CCSD(T) (reference not lowest), so that method's value is less sure. Its own record has more doubts.", "ωB97M-V": 149.0, "PBE0-D3(BJ)": 146.4, "r²SCAN-D4": 162.6, "ωB97M(2)": 186.6, "CCSD(T)": 178.2}, {"member": "HF, which leaves F on the centre and gives H–MeCp", "note": "ωB97M-V's reaction energy is 27 kJ/mol below CCSD(T)'s 81 (both electronic), so the main value is unsure. The DFT code warned of Ni(MeCp)F in CCSD(T) (reference not lowest), so that method's value is less sure. Its own record has more doubts.", "ωB97M-V": 54.9, "PBE0-D3(BJ)": 57.3, "r²SCAN-D4": 62.1, "ωB97M(2)": 91.6, "CCSD(T)": 82.4}, {"member": "NH3, which leaves NH2 on the centre and gives H–MeCp", "note": "CCSD(T) is unsure for Ni(MeCp)(NH2), whose T1 diagnostic is 0.044.", "ωB97M-V": 121.4, "PBE0-D3(BJ)": 118.6, "r²SCAN-D4": 124.2, "ωB97M(2)": 148.1, "CCSD(T)": 143.2}, {"member": "H2O, which leaves OH on the centre and gives H–MeCp", "note": "The barrier by ωB97M(2) lies 35 kJ/mol outside the range of ωB97M-V, PBE0-D3(BJ) and r²SCAN-D4. Either side may be wrong, as where one determinant describes a species badly. The DFT code warned of Ni(MeCp)(OH) in CCSD(T) (reference not lowest), so that method's value is less sure.", "ωB97M-V": 93.4, "PBE0-D3(BJ)": 93.2, "r²SCAN-D4": 97.5, "ωB97M(2)": 124.2, "CCSD(T)": 114.7}], "agreement": {"margin": 4.0, "all methods": {"on_each_member's_sign": {"agree": 4, "disagree": 0}, "on_each_pair's_order": {"agree": 6, "disagree": 0}}, "PBE0-D3(BJ) against ωB97M-V": {"on_each_member's_sign": {"agree": 4, "disagree": 0}, "on_each_pair's_order": {"agree": 6, "disagree": 0}, "mean_difference": -0.8, "mean_absolute_difference_as_percent_of_the_mean_size": 1.9, "mean_absolute_difference_in_changes_between_members_as_percent_of_their_mean_size": 5.8}, "r²SCAN-D4 against ωB97M-V": {"on_each_member's_sign": {"agree": 4, "disagree": 0}, "on_each_pair's_order": {"agree": 6, "disagree": 0}, "mean_difference": 6.92, "mean_absolute_difference_as_percent_of_the_mean_size": 6.6, "mean_absolute_difference_in_changes_between_members_as_percent_of_their_mean_size": 11.4}, "ωB97M(2) against ωB97M-V": {"on_each_member's_sign": {"agree": 4, "disagree": 0}, "on_each_pair's_order": {"agree": 6, "disagree": 0}, "mean_difference": 32.9, "mean_absolute_difference_as_percent_of_the_mean_size": 31.5, "mean_absolute_difference_in_changes_between_members_as_percent_of_their_mean_size": 12.4}, "CCSD(T) against ωB97M-V": {"on_each_member's_sign": {"agree": 4, "disagree": 0}, "on_each_pair's_order": {"agree": 6, "disagree": 0}, "mean_difference": 24.9, "mean_absolute_difference_as_percent_of_the_mean_size": 23.8, "mean_absolute_difference_in_changes_between_members_as_percent_of_their_mean_size": 9.5}}}, {"quantity": "the saddle point's enthalpy over the separate reactants at 298 K, in kJ/mol", "methods_and_checks": ["Single points, in Gaussian bases, on PBE0-D3(BJ) structures, with shared vibrational and spin–orbit terms. CCSD(T) is in a triple-zeta basis, with MP2's correction to quadruple zeta. A member may never have been made. The check that follows covers only the members that are marked as within it. A check on 9 measured activation energies (of β-hydride elimination from alkyls of B, Al and Ga, and of the decay of SiH4, Si2H6 and GeH4) missed its marks, as only 5 gave a saddle in PBE0. With ωB97M-V added for such saddles, 9 of the same cases give one, and ωB97M-V is off by a mean of 10 kJ/mol (6.3%), and most on Si2H6, whose saddle lies under its products. Its changes between like molecules are 83% off, and too few are clear for a verdict. Any complex of the two reactants isn't calculated here. Where a Lewis acid meets a base such as NH3 or H2O, the barrier from their complex can be higher by 100 kJ/mol or more."], "members": [{"member": "H2, which leaves H on the centre and gives H–MeCp", "note": "Oxidative addition followed by reductive elimination, a common path on a centre with d electrons to spare, wasn't searched. ωB97M-V's reaction energy is 29 kJ/mol below CCSD(T)'s 171 (both electronic), so the main value is unsure. The DFT code warned of the saddle in CCSD(T) (large singles), so that method's value is less sure. Its own record has more doubts.", "ωB97M-V": 155.4, "PBE0-D3(BJ)": 134.7, "r²SCAN-D4": 135.8, "ωB97M(2)": 182.3, "CCSD(T)": 177.2}, {"member": "HF, which leaves F on the centre and gives H–MeCp", "note": "ωB97M-V's reaction energy is 27 kJ/mol below CCSD(T)'s 81 (both electronic), so the main value is unsure. Its own record has more doubts.", "ωB97M-V": 56.1, "PBE0-D3(BJ)": 50.0, "r²SCAN-D4": 38.3, "ωB97M(2)": 93.9}, {"member": "NH3, which leaves NH2 on the centre and gives H–MeCp", "note": "CCSD(T) is unsure for Ni(MeCp)(NH2), whose T1 diagnostic is 0.044.", "ωB97M-V": 131.2, "PBE0-D3(BJ)": 119.9, "r²SCAN-D4": 120.5, "ωB97M(2)": 165.1}, {"member": "H2O, which leaves OH on the centre and gives H–MeCp", "note": "The barrier by ωB97M(2) lies 35 kJ/mol outside the range of ωB97M-V, PBE0-D3(BJ) and r²SCAN-D4. Either side may be wrong, as where one determinant describes a species badly. Its own record has more doubts.", "ωB97M-V": 98.7, "PBE0-D3(BJ)": 89.3, "r²SCAN-D4": 85.7, "ωB97M(2)": 133.7}], "agreement": {"margin": 4.0, "all methods": {"on_each_member's_sign": {"agree": 4, "disagree": 0}, "on_each_pair's_order": {"agree": 6, "disagree": 0}}, "PBE0-D3(BJ) against ωB97M-V": {"on_each_member's_sign": {"agree": 4, "disagree": 0}, "on_each_pair's_order": {"agree": 6, "disagree": 0}, "mean_difference": -11.9, "mean_absolute_difference_as_percent_of_the_mean_size": 10.8, "mean_absolute_difference_in_changes_between_members_as_percent_of_their_mean_size": 13.8}, "r²SCAN-D4 against ωB97M-V": {"on_each_member's_sign": {"agree": 4, "disagree": 0}, "on_each_pair's_order": {"agree": 6, "disagree": 0}, "mean_difference": -15.3, "mean_absolute_difference_as_percent_of_the_mean_size": 13.8, "mean_absolute_difference_in_changes_between_members_as_percent_of_their_mean_size": 9.5}, "ωB97M(2) against ωB97M-V": {"on_each_member's_sign": {"agree": 4, "disagree": 0}, "on_each_pair's_order": {"agree": 6, "disagree": 0}, "mean_difference": 33.4, "mean_absolute_difference_as_percent_of_the_mean_size": 30.3, "mean_absolute_difference_in_changes_between_members_as_percent_of_their_mean_size": 10.2}}}]}